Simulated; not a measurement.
{"formula": "RhPtZn2", "space_group": "Fm-3m", "property": "phonon-limited electrical resistivity", "method": {"name": "Harmonic phonons and their coupling to the electrons by linear response in PBEsol, with spin–orbit coupling, and then the Boltzmann equation, whose result our own script scales to the converged plasma energy", "program": "dft", "known_error": "In our tests on 16 heavy metals it gave 0.6 to 1.3 times the measured resistivities, and typically 0.85 times."}, "notes": ["The mesh of phonons stands for a supercell 13 Å wide. The electrons' smearing of 0.4 eV, with which the phonons were calculated, can hide a weak charge-density wave. For the sums over the Fermi surface, the phonons and their coupling were interpolated onto a much denser mesh.", "The wire is a square one along an edge of the cubic cell, whose walls scatter every electron diffusely. Wires in other directions may differ: in our two tests on cubic metals, they gave up to 7% more in NiAl, and about twice as much in ReO₃.", "In our tests on 19 superconductors, which were without spin–orbit coupling, λ in PBEsol missed the value inferred from experiment by a factor of 1.4 on average.", "It's in PBEsol since we don't run r²SCAN's linear response with spin–orbit coupling."], "caution": "Some of these results are doubtful; see the notes after them.", "values": {"resistivity_300K_microohm_cm": 3.7, "resistivity_rise_300K_percent_per_K": 0.35, "resistivity_77K_microohm_cm": 0.64, "resistivity_of_8nm_wire_along_best_of_three_axes_300K_microohm_cm": 22, "current_weighted_mean_free_path_300K_nm": 38, "drude_lifetime_300K_fs": 40, "electronic_thermal_conductivity_by_wiedemann_franz_300K_W_per_m_K": 200, "plasma_energy_eV": 5.8, "root_mean_square_fermi_speed_1e6_m_per_s": 0.74, "states_of_both_spins_at_fermi_level_per_eV_per_atom": 0.31, "electron_phonon_coupling_lambda": 0.1, "transport_electron_phonon_coupling": 0.11, "phonon_energy_below_which_half_of_the_transport_coupling_lies_meV": 14, "phonon_energy_below_which_half_of_the_resistivity_at_77K_lies_meV": 13}, "structure": {"cell": {"a": 6.019}, "sites": [["Rh", "4a", 0, 0, 0], ["Pt", "4b", 0.5, 0.5, 0.5], ["Zn", "8c", 0.25, 0.25, 0.25]], "relaxed_in": "r²SCAN", "starting_structure": "a calculated one from the Open Quantum Materials Database"}, "ground_state": {"method": "r²SCAN", "program": "dft", "energy_above_hull_meV_per_atom": 0, "magnetic_order": "none"}, "notes_on_the_results": {"notes": ["The values aren't for the structure given, but for the one to which it relaxes again in PBEsol without spin–orbit coupling, where its volume is 1.3% smaller.", "In μΩ cm, the resistivity is 1207 times the transport coupling, λ_tr, over the square of the plasma energy in eV, times 0.97 for how fully 300 K excites the phonons, and times 0.95 for the rest: the current favours the states that scatter least, and the bands change within kT of the Fermi level. The rise with temperature and the value at 77 K are by Ziman's formula, which at 77 K lay 10 to 80% above the full Boltzmann equation in our tests.", "The mean free path isn't scaled to the converged plasma energy, and its convergence with the mesh for the Fermi surface wasn't checked. With an eighth of the points on the mesh for the Fermi surface, the resistivity comes out 1% higher, and the wire's differs by under 1%. The full mesh's density of states is within 3% of the converged one. The phonons' own mesh wasn't refined. The phonons were calculated directly at none of the wavevectors that would double the primitive cell, so an instability there could be missed."]}, "run_times": {"this_property": ["PBEsol single point (4 atoms, 6×6×6 k-mesh): 5 s on 4 vCPUs (Intel Xeon).", "PBEsol relaxation, 2 runs (4 atoms): 7 s (9×9×9 k-mesh, 5 steps) and 12 s (16×16×16 k-mesh, 4 steps) on 4 vCPUs (Intel Xeon).", "PBEsol+SOC DFPT electron–phonon coupling with its ground state, Boltzmann resistivity and Eliashberg equations (4 atoms, 9×9×9 k-mesh, 3×3×3 q-mesh, 24×24×24 fine k- and q-mesh): 20 min on 60 vCPUs (Intel Xeon).", "Together these used 20 vCPU-hours."]}}